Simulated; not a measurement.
{"formula": "MnSnO3", "space_group": "R-3", "property": "surface energy and band edges", "of": {"face": "(0 0 0 1)", "termination": "Mn, with 3 O at 0.85 Å beneath it as cut"}, "method": {"name": "r²SCAN+U (U = 1.7 eV on Mn) on a slab, with HSE06 for the band edges that are marked so", "program": "dft", "known_error": "Magnets with a gap are untested, and on ten faces of other crystals ionisation energies were on average 0.8 eV too low in r²SCAN and 0.4 eV off in HSE06, and up to 1.7 and 1.1 too low. No slab in those tests had a U."}, "notes": ["The slab was started in the crystal's magnetic order, and no other was tried at the face.", "The moments are sizes, for each element's outermost atoms, however deep those lie. Each is within a sphere whose radius is about 0.4 of its atom's shortest bond, so a change in that bond at the face changes the value by that alone.", "The cut breaks 24.0 Mn–O (2.34 Å) bonds per nm², for the two new faces together.", "With a U, the d or f electrons at a face may have several states, and no other was sought.", "The slab is bare and stoichiometric. A learned potential (PET-OMat) chose its cut and starting positions, from which r²SCAN+U relaxed it, with its middle held. A reconstruction may have been missed.", "The values leave out spin–orbit coupling.", "The remaining notes are on the crystal's structure and ground state.", "In our tests on oxides of divalent Mn or Ni, the gap in r²SCAN with a U was mostly too narrow, by up to 1.8 eV.", "r²SCAN+U can choose the wrong magnetic order, or give one to a crystal that really has none."], "values": {"surface_energy_J_per_m2": 0.75, "ionisation_energy_eV": 4.93, "electron_affinity_eV": 3.38, "ionisation_energy_hse06_eV": 5.52, "electron_affinity_hse06_eV": 3.07, "gap_at_face_eV": 1.55, "tensile_surface_stress_averaged_over_directions_N_per_m": -1.4, "outer_atoms_move_out_from_slab_middle_A": {"Mn": -0.47}, "moment_within_spheres_of_topmost_atoms_μB": {"Mn": 3.96}, "their_moment_within_spheres_in_the_crystal_μB": {"Mn": 4.21}}, "structure": {"cell": {"a": 5.371, "c": 14.531}, "sites": [["Mn", "6c", 0, 0, 0.1376], ["Sn", "6c", 0, 0, 0.3486], ["O", "18f", 0.0172, 0.3089, 0.254]], "relaxed_in": "r²SCAN+U (U = 1.7 eV on Mn)", "starting_structure": "a measured one from the Crystallography Open Database", "slab": {"atoms": 50, "thickness_A": 24.2, "surface_cell": {"a": 5.37, "b": 5.37, "gamma": 120.0}}}, "ground_state": {"method": "r²SCAN+U", "program": "dft", "energy_above_hull_meV_per_atom": 1, "magnetic_order": "antiferromagnetic"}, "run_times": {"this_property": ["The learned potential PET-OMat, first guess at the structure, which DFT may not use (10 atoms): 7 s on 4 vCPUs (AMD EPYC).", "The learned potential PET-OMat, screening and relaxations of candidate slabs, 3 runs (at most 96 atoms): from 48 s (1 face) to 2.6 min (14 faces) on 16 vCPUs, summing to 4.5 min.", "r²SCAN+U relaxation in a fixed cell, 6 runs (9 k-points, spin-polarised, cell with vacuum): from 21 s (30 atoms, 5 steps) to 1.7 min (60 atoms, 6 steps) on 16 vCPUs (AMD EPYC), summing to 4.5 min.", "r²SCAN+U single point, 8 runs (spin-polarised, cell with vacuum): from 15 s (30 atoms, 16 k-points) to 76 s (50 atoms, 16 k-points) on 16 vCPUs (AMD EPYC), summing to 4.9 min.", "r²SCAN+U single point, 4 runs (spin-polarised): from 25 s (10 atoms, 80 k-points) to 32 s (10 atoms, 112 k-points) on 4 vCPUs (AMD EPYC), summing to 1.9 min.", "r²SCAN+U single point with band energies, 3 runs (spin-polarised, cell with vacuum): from 61 s (50 atoms, 16 k-points, bands at 14 k-points) to 3.2 min (60 atoms, 12 k-points, bands at 29 k-points) on 16 vCPUs (AMD EPYC), summing to 6.7 min.", "r²SCAN+U single point with band energies (10 atoms, 4×4×4 k-mesh, bands at 1 k-point, spin-polarised): 14 s on 4 vCPUs (AMD EPYC).", "HSE06 single point with band energies (10 atoms, 4×4×4 k-mesh, bands at 1 k-point, spin-polarised): 28 s on 16 vCPUs (AMD EPYC).", "HSE06 single point, 3 runs (spin-polarised, cell with vacuum): from 10 min (30 atoms, 9 k-points) to 28 min (40 atoms, 6 k-points) on 16 vCPUs (AMD EPYC), summing to 55 min.", "Together these used 21 vCPU-hours.", "These runs were for 3 cuts of its faces together."]}}